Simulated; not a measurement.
{"formula": "Ba6Bi2SbP", "space_group": "P2_1/c", "property": "phonon spectrum", "method": {"name": "harmonic phonons by finite displacements in r²SCAN+rVV10", "program": "Our DFT code for the forces and phonopy 4.13 for the interpolation, with our own scripts for the force constants and sums", "known_error": "In our tests of r²SCAN, 11 of 136 crystals with a measured structure had an imaginary mode, and in 7 crystals whose lowest mode was at 20i to 73i cm⁻¹, VASP's lay within 9 cm⁻¹ of it."}, "notes": ["The force constants are from frozen waves at 8 distinct wavevectors, on a superlattice that is at least 16 Å across.", "The LO–TO splitting is from Born charges and ε∞ found by perturbation theory in our DFT code with r²SCAN.", "The optical frequencies at Γ are without the shift of the longitudinal modes.", "The zone's boundary is listed only where a wave doubles the cell.", "The dispersion's lines are in the reciprocal axes of the conventional cell, and run from Γ up to the wave that doubles the primitive cell. A point with * is interpolated, which is least sure for the lowest branches, and can make a real mode imaginary. At ζ = 0 the longitudinal modes have their shift for that direction.", "A negative frequency is an imaginary one.", "Wavevectors q are in the reciprocal axes of the conventional cell.", "The vibrations are calculated without spin–orbit coupling, which can shift them with such heavy atoms.", "The remaining notes are on the crystal's structure and ground state.", "Without spin–orbit coupling, the gap in r²SCAN+rVV10 of a compound of Pb, Bi or Po can be far wider than the real one, as it is in PbTe and Bi₂Te₃.", "With spin–orbit coupling a gap in r²SCAN+rVV10 is usually too narrow, so it needn't be nearer the real one than the gap without."], "caution": "Some of these results are doubtful; see the notes after them.", "values": {"has_imaginary_modes": true, "most_imaginary_frequency_cm-1": -10, "most_imaginary_at": "q = (1/2, 0, 0)", "highest_frequency_cm-1": 227, "optical_frequencies_at_gamma_cm-1": [11, 25, 26, 28, 33, 38, 38, 39, 40, 43, 45, 46, 47, 48, 49, 52, 55, 56, 57, 58, 59, 62, 64, 64, 65, 74, 74, 78, 81, 81, 85, 86, 87, 89, 91, 92, 93, 93, 96, 96, 98, 100, 109, 114, 116, 118, 119, 121, 121, 127, 129, 180, 184, 203, 203, 213, 219], "highest_longitudinal_frequency_at_gamma_cm-1": 227, "frequencies_at_zone_boundary_cm-1": {"q = (1/2, 0, 0)": [-10, 16, 23, 24, 24, 27, 28, 28, 31, 35, 38, 38, 40, 43, 43, 44, 51, 53, 55, 56, 57, 57, 64, 64, 64, 67, 72, 73, 75, 76, 81, 82, 82, 83, 86, 86, 86, 87, 90, 92, 93, 94, 97, 100, 101, 101, 106, 106, 116, 118, 125, 126, 135, 135, 180, 183, 205, 212, 216, 222], "q = (0, 1/2, 1/2)": [14, 14, 17, 17, 28, 28, 32, 32, 35, 35, 40, 40, 40, 40, 42, 42, 55, 55, 55, 55, 62, 62, 65, 65, 67, 67, 70, 70, 73, 73, 80, 80, 81, 81, 86, 86, 88, 88, 92, 92, 96, 96, 99, 99, 100, 100, 101, 101, 117, 117, 122, 122, 137, 137, 185, 185, 205, 205, 222, 222], "q = (1/2, 1/2, 0)": [14, 14, 25, 25, 26, 26, 28, 28, 34, 34, 35, 35, 36, 36, 39, 39, 49, 49, 52, 52, 56, 56, 58, 58, 70, 70, 71, 71, 74, 74, 78, 78, 83, 83, 87, 87, 88, 88, 91, 91, 98, 98, 99, 99, 108, 108, 109, 109, 117, 117, 124, 124, 132, 132, 180, 180, 209, 209, 216, 216], "q = (1/2, 1/2, 1/2)": [15, 15, 18, 18, 25, 25, 33, 33, 34, 34, 39, 39, 40, 40, 44, 44, 48, 48, 48, 48, 54, 54, 57, 57, 61, 61, 70, 70, 76, 76, 80, 80, 81, 81, 84, 84, 90, 90, 92, 92, 98, 98, 101, 101, 110, 110, 114, 114, 119, 119, 123, 123, 129, 129, 180, 180, 206, 206, 218, 218], "q = (1/2, 0, 1/2)": [15, 15, 17, 17, 25, 25, 28, 28, 35, 35, 38, 38, 41, 41, 46, 46, 50, 50, 54, 54, 56, 56, 64, 64, 68, 68, 70, 70, 73, 73, 80, 80, 82, 82, 85, 85, 87, 87, 89, 89, 97, 97, 100, 100, 101, 101, 109, 109, 117, 117, 127, 127, 131, 131, 181, 181, 209, 209, 217, 217], "q = (0, 0, 1/2)": [16, 16, 20, 20, 23, 23, 31, 31, 31, 31, 36, 36, 44, 44, 51, 51, 52, 52, 54, 54, 57, 57, 60, 60, 63, 63, 69, 69, 78, 78, 82, 82, 83, 83, 85, 85, 90, 90, 92, 92, 94, 94, 97, 97, 100, 100, 112, 112, 117, 117, 122, 122, 133, 133, 184, 184, 205, 205, 222, 222], "q = (0, 1/2, 0)": [17, 17, 23, 23, 26, 26, 29, 29, 33, 33, 40, 40, 42, 42, 47, 47, 48, 48, 56, 56, 60, 60, 62, 62, 64, 64, 70, 70, 75, 75, 77, 77, 81, 81, 86, 86, 88, 88, 93, 93, 97, 97, 98, 98, 103, 103, 106, 106, 119, 119, 123, 123, 134, 134, 186, 186, 204, 204, 220, 220]}, "dispersion_cm-1": {"(ζ, 0, 0)": {"ζ = 0": [0, 0, 0, 11, 26, 28, 29, 33, 38, 38, 39, 40, 43, 46, 46, 47, 48, 52, 54, 55, 56, 57, 58, 59, 62, 64, 64, 65, 74, 75, 78, 81, 84, 85, 86, 87, 89, 91, 92, 93, 96, 96, 96, 98, 100, 109, 114, 116, 118, 119, 121, 124, 129, 129, 184, 184, 203, 205, 219, 225], "ζ = 1/4*": [13, 15, 18, 21, 23, 27, 27, 30, 33, 36, 38, 38, 39, 40, 44, 49, 51, 51, 51, 55, 58, 58, 62, 62, 63, 65, 68, 70, 73, 77, 81, 81, 82, 83, 86, 87, 87, 88, 91, 92, 93, 95, 99, 100, 100, 106, 109, 110, 116, 118, 124, 126, 132, 133, 183, 183, 205, 208, 216, 223], "ζ = 1/2": [-10, 16, 23, 24, 24, 27, 28, 28, 31, 35, 38, 38, 40, 43, 43, 44, 51, 53, 55, 56, 57, 57, 64, 64, 64, 67, 72, 73, 75, 76, 81, 82, 82, 83, 86, 86, 86, 87, 90, 92, 93, 94, 97, 100, 101, 101, 106, 106, 116, 118, 125, 126, 135, 135, 180, 183, 205, 212, 216, 222]}, "(0, ζ, 0)": {"ζ = 0": [0, 0, 0, 11, 25, 26, 32, 33, 38, 38, 39, 40, 43, 45, 46, 47, 48, 49, 52, 56, 57, 57, 58, 59, 62, 64, 64, 65, 74, 74, 78, 81, 81, 85, 86, 87, 89, 91, 92, 93, 93, 96, 98, 100, 102, 109, 114, 118, 119, 119, 121, 123, 127, 131, 179, 194, 203, 203, 213, 227], "ζ = 1/4*": [13, 14, 14, 22, 25, 27, 31, 33, 35, 36, 38, 39, 41, 42, 45, 49, 49, 50, 52, 54, 56, 58, 60, 60, 62, 65, 66, 73, 74, 75, 77, 79, 82, 84, 85, 86, 88, 89, 91, 93, 95, 97, 97, 101, 103, 107, 108, 111, 118, 120, 122, 124, 131, 133, 182, 191, 204, 204, 215, 225], "ζ = 1/2": [17, 17, 23, 23, 26, 26, 29, 29, 33, 33, 40, 40, 42, 42, 47, 47, 48, 48, 56, 56, 60, 60, 62, 62, 64, 64, 70, 70, 75, 75, 77, 77, 81, 81, 86, 86, 88, 88, 93, 93, 97, 97, 98, 98, 103, 103, 106, 106, 119, 119, 123, 123, 134, 134, 186, 186, 204, 204, 220, 220]}, "(0, 0, ζ)": {"ζ = 0": [0, 0, 0, 11, 26, 28, 33, 35, 38, 39, 39, 40, 43, 45, 46, 47, 48, 52, 52, 55, 56, 57, 58, 59, 63, 64, 64, 65, 74, 74, 78, 81, 85, 86, 87, 88, 89, 91, 92, 93, 93, 96, 96, 98, 100, 109, 115, 116, 118, 119, 121, 121, 129, 130, 184, 184, 203, 205, 219, 224], "ζ = 1/4*": [8, 10, 15, 17, 21, 28, 32, 33, 34, 35, 40, 40, 42, 45, 45, 49, 50, 52, 55, 56, 57, 57, 58, 61, 62, 62, 65, 70, 74, 75, 80, 82, 85, 85, 86, 87, 89, 89, 92, 93, 94, 95, 97, 97, 99, 106, 114, 114, 117, 117, 122, 122, 131, 132, 184, 184, 204, 205, 220, 224], "ζ = 1/2": [16, 16, 20, 20, 23, 23, 31, 31, 31, 31, 36, 36, 44, 44, 51, 51, 52, 52, 54, 54, 57, 57, 60, 60, 63, 63, 69, 69, 78, 78, 82, 82, 83, 83, 85, 85, 90, 90, 92, 92, 94, 94, 97, 97, 100, 100, 112, 112, 117, 117, 122, 122, 133, 133, 184, 184, 205, 205, 222, 222]}}, "density_of_states": {"bin_width_cm-1": 20, "percent_of_modes": [5, 16, 17, 15, 21, 10, 7, 0, 0, 3, 5, 1], "percent_imaginary": 0.1}, "mean_frequency_cm-1": null, "zero_point_energy_meV_per_atom": null, "vibrational_entropy_J_per_K_mol_atoms": null, "isochoric_heat_capacity_J_per_K_mol_atoms": null}, "structure": {"cell": {"a": 8.42, "b": 9.091, "c": 14.648, "beta": 125.04}, "sites": [["Ba", "4e", 0.1304, 0.181, 0.4357], ["Ba", "4e", 0.2569, 0.6978, 0.4319], ["Ba", "4e", 0.3959, 0.0655, 0.2595], ["Bi", "4e", 0.2219, 0.0799, 0.7494], ["Sb", "2a", 0, 0, 0], ["P", "2d", 0.5, 0, 0.5]], "relaxed_in": "r²SCAN+rVV10", "starting_structure": "a calculated one from the Alexandria database"}, "ground_state": {"method": "r²SCAN+rVV10", "program": "our DFT code", "energy_above_hull_meV_per_atom": 45, "magnetic_order": "none"}, "notes_on_the_results": {"notes": ["There are imaginary modes at 1 of the 8 wavevectors that were calculated. The lowest calculated mode is 10i cm⁻¹ at q = (1/2, 0, 0). It has 57% of its kinetic energy on Ba, 27% on Bi and 16% on Sb. So the crystal would probably distort at 0 K, unless zero-point motion prevents it. Heat can make such a structure stable, which harmonic phonons can't show.", "The sums over the modes don't count as values, since they need every mode to be real. With every imaginary mode taken as a real one of the same size, the sums over the zone give a mean frequency of 83 cm⁻¹, a zero-point energy of 15.5 meV per atom, and at 298 K an entropy of 52.8 and a heat capacity of 24.5 J/(K·mol of atoms). The lowest gap in the spectrum runs from 137 to 179 cm⁻¹."]}, "run_times": {"this_property": ["Our DFT code, r²SCAN+rVV10 single point, 145 runs: from 30 s (20 atoms, 64 k-points) to 5.5 min (40 atoms, 32 k-points) on 16 vCPUs, summing to 4.2 h.", "Our DFT code, r²SCAN DFPT permittivity and Born charges with their ground state (20 atoms, 24 k-points, further k-points of its own for the field's response): 2.7 min on 16 vCPUs (AMD EPYC).", "phonopy, phonon spectrum and thermal properties from given force constants (20 atoms): 8 s on 4 vCPUs (Intel Xeon).", "phonopy, phonon density of states from given force constants (20 atoms): 2 s on 4 vCPUs (Intel Xeon).", "phonopy, phonon dispersion from given force constants (20 atoms): 2 s on 4 vCPUs (Intel Xeon).", "Together these used 68 vCPU-hours."]}}